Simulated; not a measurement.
{"formula": "LuNi4Cd", "space_group": "F-43m", "property": "surface energy and work function", "of": {"face": "(1 1 0)", "termination": "half a plane of Ni, with LuNi2Cd at 1.23 Å beneath it as cut"}, "method": {"name": "r²SCAN on a slab", "program": "dft", "known_error": "In our r²SCAN tests, work functions were 0.2 eV too low on average and up to 0.7 (37 faces of 16 crystals), and five elements' mean surface energies within 21% of measurement; compounds' are untested."}, "notes": ["The slab has no spin, so any moment that Ni would take up at the face is left out.", "The surface stress is rough: in our test on one face of a metal, it went from 0.8 to 1.9 N/m with the mesh and the thickness.", "The cut leaves half of one plane on each side, and a face that ends in a whole plane can have very different values.", "The cut breaks 23.8 Ni–Cd (2.86 Å), 17.8 Lu–Ni (2.86 Å), 17.8 Ni–Ni (2.42 Å) and 5.9 Lu–Cd (2.99 Å) bonds per nm², for the two new faces together.", "The slab is bare and stoichiometric. A learned potential (PET-OMat) chose its cut and starting positions, from which r²SCAN relaxed it. A reconstruction may have been missed, and no other thickness was tried."], "caution": "The crystal's structure or ground state is in some doubt; see the notes after the results.", "values": {"surface_energy_J_per_m2": 2.0, "work_function_eV": 4.14, "tensile_surface_stress_averaged_over_directions_N_per_m": 1.7, "outer_atoms_move_out_from_slab_middle_A": {"Ni": -0.24}}, "structure": {"cell": {"a": 6.901}, "sites": [["Lu", "4a", 0, 0, 0], ["Ni", "16e", 0.6242, 0.6242, 0.6242], ["Cd", "4c", 0.25, 0.25, 0.25]], "relaxed_in": "r²SCAN", "starting_structure": "a calculated one from the Materials Project", "slab": {"atoms": 30, "thickness_A": 12.2, "surface_cell": {"a": 4.88, "b": 6.9, "gamma": 90.0}}}, "ground_state": {"method": "r²SCAN", "program": "dft", "energy_above_hull_meV_per_atom": 0, "magnetic_order": "none", "kind_of_order_is_decided_in_this_method": false}, "notes_on_the_results": {"notes": ["Another cut of this face gives 2.01 J/m², as the mean of its two sides.", "Another cut of this face gives 2.0 J/m².", "The remaining notes are on the crystal's structure and ground state.", "A rougher run with a net moment of 1 μB held in the primitive cell lay 6.2 meV per atom lower, so a state with moments probably lies lower."]}, "run_times": {"this_property": ["The learned potential PET-OMat, first guess at the structure, which DFT may not use (6 atoms): 13 s on 4 vCPUs (AMD EPYC).", "The learned potential PET-OMat, screening and relaxations of candidate slabs, 3 runs (at most 96 atoms): from 29 s (1 face) to 3.2 min (7 faces) on 16 vCPUs, summing to 4.2 min.", "r²SCAN relaxation in a fixed cell, 8 runs (cell with vacuum, 4 steps): from 17 s (18 atoms, 64 k-points) to 2.6 min (60 atoms, 24 k-points) on 16 vCPUs, summing to 11 min.", "r²SCAN single point, 11 runs: from 21 s (18 atoms, 144 k-points, cell with vacuum) to 4.3 min (60 atoms, 48 k-points, cell with vacuum) on 16 vCPUs, summing to 19 min.", "r²SCAN single point, 3 runs (6 atoms): from 70 s (2,448 k-points) to 2.1 min (2,592 k-points) on 4 vCPUs (AMD EPYC), summing to 4.7 min.", "Together these used 9.5 vCPU-hours.", "These runs were for 8 cuts of its faces together."]}}